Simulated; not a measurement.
{"formula": "BaIn2Si2", "space_group": "Cmcm", "property": "band gap", "method": {"name": "HSE06, without phonons or spin–orbit coupling", "program": "dft", "known_error": "In our tests HSE06 closed several narrow gaps, of up to 0.3 eV, and an optical one of 0.75 eV. A zero can also be false where the real crystal has a lower symmetry."}, "structure": {"cell": {"a": 4.571, "b": 11.275, "c": 10.617}, "sites": [["Ba", "4c", 0, 0.0865, 0.25], ["In", "8f", 0, 0.378, 0.0388], ["Si", "8f", 0, 0.2021, 0.6391]], "relaxed_in": "r²SCAN", "starting_structure": "a calculated one from the Alexandria database"}, "values": {"band_gap_eV": 0.0, "band_gap_with_spin_orbit_eV": null}, "ground_state": {"method": "r²SCAN", "program": "dft", "energy_above_hull_meV_per_atom": 64, "band_gap_eV": 0.0, "magnetic_order": "none"}, "notes_on_the_results": {"notes": ["HSE06 with spin–orbit coupling wasn't run, since so plain a metal would have no gap with it either."]}, "run_times": {"this_property": ["HSE06 single point with band energies (10 atoms, 81 k-points, bands at 10 k-points): 29 s on 16 vCPUs (AMD EPYC)."]}}